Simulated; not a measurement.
{"formula": "Na2Tl2PtO6", "space_group": "C2/m", "property": "spin–orbit splittings at the band edges", "method": {"name": "r²SCAN with spin–orbit coupling", "program": "dft", "known_error": "In our tests on 11 semiconductors with no atom heavier than tellurium, r²SCAN's split-off energies were typically 5% under the measured ones (in Carrier and Wei, arXiv:cond-mat/0403409), while its gaps are usually too narrow, and its spin splittings have had only one test against measurement (Sakano et al., arXiv:1205.3005)."}, "notes": ["The bands, and so the gap, were made self-consistent with spin–orbit coupling, with no atom moved.", "The crystal has an inversion, which with time reversal keeps every level twofold, so no band's spins are split.", "Coordinates of k are in the reciprocal axes of the conventional cell.", "The remaining notes are on the crystal's structure and ground state.", "In our tests on compounds of Rh, Ir, Pd, Pt or Au with oxygen or a halogen, the gap in r²SCAN was typically 30 to 50% narrower than HSE06's, which may itself be too wide."], "structure": {"cell": {"a": 5.813, "b": 9.8, "c": 5.725, "beta": 108.23}, "sites": [["Na", "4g", 0, 0.1591, 0], ["Tl", "4h", 0, 0.3363, 0.5], ["Pt", "2c", 0, 0, 0.5], ["O", "4i", 0.2274, 0, 0.2991], ["O", "8j", 0.2058, 0.1511, 0.703]], "relaxed_in": "r²SCAN", "starting_structure": "a calculated one from the Alexandria database"}, "values": {"r²SCAN_gap_without_the_coupling_eV": 1.36, "r²SCAN_gap_with_the_coupling_eV": 1.3, "valence_top_at": "zone-boundary point k = (0.5, 0.5, 0)", "conduction_bottom_at": "Γ", "valence_spin_splitting_meV": 0, "valence_spin_splitting_coefficient_α_eV_Å": 0, "conduction_spin_splitting_meV": 0, "conduction_spin_splitting_coefficient_α_eV_Å": 0}, "ground_state": {"method": "r²SCAN", "program": "dft", "energy_above_hull_meV_per_atom": 35, "magnetic_order": "none"}, "notes_on_the_results": {"notes": ["Without the coupling, neither edge is a threefold level that lies clear of the other bands, so no split-off energy is given."]}, "run_times": {"this_property": ["r²SCAN+SOC single point with band energies (11 atoms, 63 k-points, with a search for the band edges over many further k-points): 8 s on 16 vCPUs (AMD EPYC)."]}}